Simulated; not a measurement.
{"formula": "Mn3Cr(PO4)6", "space_group": "R3", "property": "Bader charges", "method": {"name": "r²SCAN+U (U = 1.7 eV on Mn and 1 eV on Cr), with Bader's analysis of the density", "program": "our DFT code", "known_error": "In our tests on over 100 crystals, our DFT code's and VASP's mean charges of an element differed by 0.01 e in the median, and by about 0.3 e at most, in perchlorates, where our DFT code's match a calculation with all the electrons."}, "notes": ["Sites are numbered by element in the order of the structure's list, and are given only where an element's atoms differ by 0.05 e or more.", "A Bader charge is not an oxidation state: in a salt it's usually smaller, and in an alloy it also counts how the atoms share the space.", "Our own script averages the atoms' charges, and gives any maximum of the density on a bond between two like atoms of a non-metal or metalloid to those atoms.", "The remaining notes are on the crystal's structure and ground state.", "In our tests on oxides, the gap in r²SCAN with a U missed measured ones by 0.5 eV on average, and was about as often too wide as too narrow.", "r²SCAN+U can choose the wrong magnetic order, or give one to a crystal that really has none."], "caution": "The crystal's structure or ground state is in some doubt; see the notes after the results.", "structure": {"cell": {"a": 8.093, "c": 21.355}, "sites": [["Mn", "3a", 0, 0, 0], ["Mn", "3a", 0, 0, 0.2152], ["Mn", "3a", 0, 0, 0.5082], ["Cr", "3a", 0, 0, 0.7213], ["P", "9b", 0.0004, 0.7216, 0.1116], ["P", "9b", 0.002, 0.2859, 0.6091], ["O", "9b", -0.0001, 0.8089, 0.0488], ["O", "9b", 0.0313, 0.1983, 0.9484], ["O", "9b", 0.0857, 0.2179, 0.5573], ["O", "9b", 0.0927, 0.2234, 0.265], ["O", "9b", 0.1474, 0.4818, 0.3381], ["O", "9b", 0.1621, 0.6839, 0.4371], ["O", "9b", 0.1983, 0.7519, 0.1234], ["O", "9b", 0.202, 0.7528, 0.8309]], "relaxed_in": "r²SCAN+U (U = 1.7 eV on Mn and 1 eV on Cr)", "starting_structure": "a calculated one from the Alexandria database"}, "values": {"mean_charges_e": {"Mn": 2.17, "Cr": 2.35, "P": 3.9, "O": -1.34}, "charges_of_unlike_sites_e": {"O1": -1.38, "O2": -1.35, "O3": -1.36, "O4": -1.38, "O5": -1.28, "O6": -1.22, "O7": -1.4, "O8": -1.38}, "mean_basin_volumes_Å3": {"Mn": 6.5, "Cr": 6.0, "P": 2.8, "O": 14.6}}, "ground_state": {"method": "r²SCAN+U", "program": "our DFT code", "energy_above_hull_meV_per_atom": 69, "magnetic_order": "ferromagnetic", "kind_of_order_is_decided_in_this_method": false}, "notes_on_the_results": {"notes": ["The basins leave out 3% of the cell, where the density is under 0.001 electrons per bohr³.", "The remaining notes are on the crystal's structure and ground state.", "The magnetic order is undecided, since the lowest states are too close to rank with confidence."]}, "run_times": {"this_property": ["Our DFT code, r²SCAN+U single point with Bader charges (34 atoms, 128 k-points, spin-polarised): 2.6 min on 16 vCPUs (AMD EPYC)."]}}